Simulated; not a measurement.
{"subject": "A step of wet etching: the Hf–O bond of Hf(OH)₃–OHf(OH)₃, attacked in water by OH⁻, with 2 further water molecules", "context": "The cluster is a free molecule that stands for one site of HfO₂, with no lattice to hold it. A metal starts with at most four neighbours here, fewer than it has in many solids, and so may react far more easily than its film. Its levels include its uptake of water, which is taken to be fast, so they aren't like for like with a nonmetal's. It can take up only the case's own few waters, which it shares with any second metal, so it may still have too few. The etchant is met in TMAH, KOH and ammonia baths. Clusters and etchants are crossed systematically, so this needn't be a workable etch, and one step's rate isn't a film's etch rate.", "cluster_smiles": "[OH][Hf]([OH])([OH])[O:2][Hf:1]([OH])([OH])[OH]", "etchant_smiles": "[OH-:3]", "numbered_atoms": "1 is the centre, 2 leaves it, and 3 or an atom like it attacks. Protons on N, O, S and halogens are free to move, so the names are of the starting forms.", "total_charge": -1, "method": {"search": "A learned potential (OrbMol-v2), with a correction for the solvent that we fitted to DFT, searched at random for the complexes, intermediates and saddles, with protons passing directly or by way of the other molecules. It kept only paths on which the named etchant breaks the named bond, though a water may bind the centre too, and which leave the cluster's other bonds whole. So an attack by another of the molecules, on another bond or on a capping group may be faster. It also left out structures with a further bridge to a metal, which can be much lower. Most of that search ran on a quicker network that we taught to copy the potential, which then refined the lowest. A second search tried more of the waters on each metal, and other ways of sharing them and their protons, at the minima and saddles of the likelier paths, and a third did so again at those that then seemed to decide the barrier. DFT converged those that seemed clearly lower, and ωB97M-V chose among them. B3LYP-D4 binds each of a metal's ligands about 10 kJ/mol more weakly than ωB97M-V. That, and its liking for H₃O⁺, were then allowed for in choosing those forms, the paths and the side wells. All structures are closed shells, so no path by way of radicals, or of the solid's own electrons and holes, was searched.", "structures_and_vibrations": "B3LYP-D4 in PySCF, in a C-PCM continuum of water with SMD's radii (but at least 2 Å for metals), then converged the lowest candidates, followed each saddle downhill to both its ends by relaxations in short steps, and gave the vibrations, by differences of its forces. Its basis is def2-SVP on H to F, and def2-TZVP on heavier atoms without the main groups' f functions, with diffuse functions on N, chalcogens and halogens. Every structure, vibration and energy here is from DFT or beyond. ", "energies": "Final energies are single points by PySCF, in the def2-TZVPD basis with density fitting, in SMD's continuum of water at 25 °C, with SMD18's radii for Br and I and at least 2 Å for each metal. Elements past Kr have def2's scalar-relativistic core potentials, and there is no other relativity, no spin–orbit coupling and no counterpoise correction. The second continuum is C-PCM, with 1.2 times the van der Waals radii (1.32 Å for H, and at least 2.4 Å for metals) and no surface tensions. The values in a vacuum are on the same structures. There most ions with two or more negative charges don't bind their last electrons, which only the basis holds in. CCSD(T) is a composite estimate of its basis limit in a vacuum, with ωB97M-V's solvation energy added: Hartree–Fock in quadruple zeta, MP2's correlation extrapolated from triple and quadruple zeta (both by PySCF), and Psi4's DLPNO-CCSD(T) less its local MP2 in triple zeta, with its normal cut-offs, but for a tight one on pairs and looser ones on triples. The bases are jun-cc-pV(n+d)Z for H, B to F and Al to Cl, cc-pwCVnZ for the d block, and aug-cc-pwCVnZ less its highest diffuse shell for the heavier p block, with core potentials from Cu on. The d block's outer cores and the heavier p block's d shells are correlated, and other cores are frozen. On 14 small reactions of ours, the local approximation was 0.014 eV (0.6% of their mean size) from canonical CCSD(T) on average, and at most 0.04 eV (3%), and bound every complex a little too weakly.", "charges_and_bond_orders": "Charges, Wiberg's bond orders (both in intrinsic atomic orbitals) and frontier levels are ωB97M-V's in SMD. Atoms are numbered by their lines in that point's own structure, and angles are in degrees.", "free_energies": "A free energy adds to each method's energy the zero-point and thermal terms of a rigid rotor and harmonic oscillator, with Grimme's free-rotor entropy for soft modes, at 1 mol/L. Each state is the lowest arrangement that was found for it, with no symmetry number or entropy of conformers, so values are for one bond. Changes of conformer and of hydrogen bonds, the moves of protons away from an intermediate's centre or within the reactants' and products' complexes, and a metal's uptake of water are all taken to be fast.", "barriers_and_rates": "The barrier is the largest rise in free energy along the path, from the separate reactants, their complex, or any intermediate that is reached before that rise's top. B3LYP-D4, with estimated thermal terms, judges which minima off the path are so reached. But where such a minimum seemed deep enough to raise the barrier, and its way in lay within about 30 kJ/mol of that top, ωB97M-V at 25 °C settles it for all methods. Every method's barrier is along the path that is lowest by ωB97M-V, which needn't be its own lowest. Rates are Eyring's, with no tunnelling or recrossing. The continuum is that of pure water at 25 °C at every temperature, which is a rough stand-in for a hot or concentrated bath, and its own entropy is counted in the energy. Bringing molecules together costs a gas's entropy here, so a barrier from the separate reactants probably grows too fast with temperature, by roughly 15 kJ/mol in 100 K, and these rates give no reliable activation energy."}, "known_errors": "These calculations missed their check against measurements, in every method. On 31 measured rates of molecules in water, ωB97M-V's barriers are 13 kJ/mol (17%) off on average, which is over a hundredfold in rate. It orders 49 of 53 clearly different pairs of molecules' rates rightly, but its differences are about as far off as the measured ones are large. Against 19 etch rates of Si, Ge and their compounds, each taken as one site's barrier, it's 27 kJ/mol (30%) off, and orders only 16 of 21 clear pairs rightly, so it doesn't predict selectivities. Its 22 activation energies are 30 kJ/mol (51%) too low on average. No molecule tested an oxidation, fluoride's attack on Si, or any bond of Si or Ge but Si–O, and nothing tested HfO₂, ZrO₂, a low-k film or any III–V compound but AlN. For metals, ωB97M-V's barriers are 15 kJ/mol (29%) too low on average for eight exchanges on dissolved Al and Ga. Against nine etch rates of metals' oxides they are 44 (54%) too low, and order only 8 of 14 clear pairs rightly. Water's own path also runs in such a bath, so a barrier above water's doesn't mean that this etchant slows the step. In our own tests, three new searches in place of the one, with an earlier and less thorough way of following them up, moved 102 barriers by 4 kJ/mol (6%) on average, 13 of them by over 10, and by at most 26. Converging and vibrating the structures again in a triple-zeta basis on every atom moved 21 smaller cases' barriers by 1.2 kJ/mol (1.4%) on average, and by at most 4. The forces leave out the grid's response. Adding it, on a finer grid, moved 34 structures' free energies by 0.3 kJ/mol on average (0.4% of a typical barrier), and by at most 3.", "separate_reactants": {"about": "The zero of every level is the cluster alone at 1 mol/L, and the etchant together with its waters at 1 mol/L, each in the continuum. Its metal has taken up no more water there, so the other levels include any that it then binds.", "cluster": {"centre": "Hf6", "centre's_charge": 1.86, "centre's_neighbours": [{"atoms": "Hf6–O5", "group": "O(Hf), which leaves", "length_ang": 1.968, "bond_order": 0.92, "charge": -0.86, "hydrogen_bonds_accepted": 0}, {"atoms": "Hf6–O7", "group": "OH", "length_ang": 1.984, "bond_order": 0.88, "charge": -0.87, "hydrogen_bonds_accepted": 0, "angle_from_the_leaving_atom": 113}, {"atoms": "Hf6–O8", "group": "OH", "length_ang": 2.009, "bond_order": 0.8, "charge": -0.87, "hydrogen_bonds_accepted": 1, "angle_from_the_leaving_atom": 103}, {"atoms": "Hf6–O9", "group": "OH", "length_ang": 1.998, "bond_order": 0.85, "charge": -0.88, "hydrogen_bonds_accepted": 0, "angle_from_the_leaving_atom": 109}], "highest_filled_eV": -10.87, "lowest_empty_eV": 0.514}, "etchant_with_its_waters": {"molecules": "OH⁻ + 2 H₂O", "highest_filled_eV": -9.597}}, "mechanism": "hydrolysis, in which the metal's uptake of water isn't counted as a step of its own", "lowest_path_found": [{"point": "the reactants' complex", "molecules": "Hf₂H₁₁O₁₀⁻", "free_energy_at_25_C_kJ_per_mol": {"ωB97M-V": -123.5, "PBE0-D3(BJ)": -95.1, "r²SCAN-D4": -112.6, "LC-ωPBE-D3(BJ)": -114.7, "ωB97M-V in C-PCM": -176.8}, "energy_without_thermal_terms_by_ωB97M-V_kJ_per_mol": -199.3, "centre": "Hf6", "centre's_charge": 1.69, "centre's_neighbours": [{"atoms": "Hf6–O5", "group": "OH(Hf), which leaves", "length_ang": 2.213, "bond_order": 0.42, "charge": -0.82, "hydrogen_bonds_accepted": 0}, {"atoms": "Hf6–O7", "group": "OH", "length_ang": 2.034, "bond_order": 0.79, "charge": -0.9, "hydrogen_bonds_accepted": 0, "angle_from_the_leaving_atom": 91}, {"atoms": "Hf6–O8", "group": "OH", "length_ang": 2.082, "bond_order": 0.66, "charge": -0.89, "hydrogen_bonds_accepted": 1, "angle_from_the_leaving_atom": 86}, {"atoms": "Hf6–O9", "group": "OH", "length_ang": 2.063, "bond_order": 0.72, "charge": -0.93, "hydrogen_bonds_accepted": 0, "angle_from_the_leaving_atom": 87}, {"atoms": "Hf6–O10", "group": "OH", "length_ang": 2.052, "bond_order": 0.76, "charge": -0.91, "hydrogen_bonds_accepted": 0, "angle_from_the_leaving_atom": 173}, {"atoms": "Hf6–O11", "group": "OH₂", "length_ang": 2.33, "bond_order": 0.3, "charge": -0.74, "hydrogen_bonds_accepted": 0, "angle_from_the_leaving_atom": 82}]}, {"point": "saddle 1", "what": "Between the two ends of its descents, Hf6–O5 breaks.", "unstable_mode_per_cm": "87i", "that_mode_mostly_changes": ["O5–Hf6"], "free_energy_at_25_C_kJ_per_mol": {"ωB97M-V": -66.3, "PBE0-D3(BJ)": -44.9, "r²SCAN-D4": -62.1, "LC-ωPBE-D3(BJ)": -57.4, "ωB97M-V in C-PCM": -98.1}, "energy_without_thermal_terms_by_ωB97M-V_kJ_per_mol": -149.7, "centre": "Hf6", "centre's_charge": 1.74, "centre's_neighbours": [{"atoms": "Hf6–O5", "group": "OH(Hf), which leaves", "length_ang": 3.287, "bond_order": 0.06, "charge": -0.89, "hydrogen_bonds_accepted": 0}, {"atoms": "Hf6–O7", "group": "OH", "length_ang": 2.015, "bond_order": 0.8, "charge": -0.92, "hydrogen_bonds_accepted": 0, "angle_from_the_leaving_atom": 68}, {"atoms": "Hf6–O8", "group": "OH", "length_ang": 2.01, "bond_order": 0.82, "charge": -0.91, "hydrogen_bonds_accepted": 0, "angle_from_the_leaving_atom": 70}, {"atoms": "Hf6–O9", "group": "OH", "length_ang": 2.03, "bond_order": 0.8, "charge": -0.89, "hydrogen_bonds_accepted": 0, "angle_from_the_leaving_atom": 82}, {"atoms": "Hf6–O10", "group": "OH", "length_ang": 2.021, "bond_order": 0.82, "charge": -0.89, "hydrogen_bonds_accepted": 0, "angle_from_the_leaving_atom": 179}, {"atoms": "Hf6–O11", "group": "OH₂", "length_ang": 2.326, "bond_order": 0.31, "charge": -0.74, "hydrogen_bonds_accepted": 0, "angle_from_the_leaving_atom": 98}]}, {"point": "the products' complex", "molecules": "HfH₅O₅⁻ + HfH₆O₅", "free_energy_at_25_C_kJ_per_mol": {"ωB97M-V": -74.7, "PBE0-D3(BJ)": -59.1, "r²SCAN-D4": -72.1, "LC-ωPBE-D3(BJ)": -68.9, "ωB97M-V in C-PCM": -119.0}, "energy_without_thermal_terms_by_ωB97M-V_kJ_per_mol": -149.4, "centre": "Hf6", "centre's_charge": 1.78, "centre's_neighbours": [{"atoms": "Hf6–O5", "group": "OH(Hf), which leaves", "length_ang": 3.988, "bond_order": 0, "charge": -0.91, "hydrogen_bonds_accepted": 0}, {"atoms": "Hf6–O7", "group": "OH₂", "length_ang": 2.267, "bond_order": 0.35, "charge": -0.74, "hydrogen_bonds_accepted": 0}, {"atoms": "Hf6–O8", "group": "OH", "length_ang": 2.033, "bond_order": 0.78, "charge": -0.91, "hydrogen_bonds_accepted": 0}, {"atoms": "Hf6–O9", "group": "OH", "length_ang": 1.983, "bond_order": 0.89, "charge": -0.89, "hydrogen_bonds_accepted": 0}, {"atoms": "Hf6–O10", "group": "OH", "length_ang": 2.046, "bond_order": 0.71, "charge": -0.89, "hydrogen_bonds_accepted": 1}, {"atoms": "Hf6–O11", "group": "OH", "length_ang": 2.022, "bond_order": 0.82, "charge": -0.88, "hydrogen_bonds_accepted": 0}], "imaginary_modes_counted_as_real_per_cm": ["8i"]}], "barrier": {"at_25_C_kJ_per_mol": {"ωB97M-V": 57.2, "PBE0-D3(BJ)": 50.2, "r²SCAN-D4": 50.5, "LC-ωPBE-D3(BJ)": 57.4, "ωB97M-V in C-PCM": 78.7}, "range_over_the_methods_kJ_per_mol": 28.5, "that_range_as_percent_of_ωB97M-V's_barrier": 50, "by_ωB97M-V_it_runs": "from the reactants' complex to saddle 1", "its_parts_by_ωB97M-V_kJ_per_mol": {"energy_in_a_vacuum": 58.8, "the_continuum": -9.2, "zero_point_energy": 3.0, "thermal_enthalpy": -4.6, "minus_T_times_entropy": 9.1}, "the_same_rise_by_the_structures'_B3LYP-D4_kJ_per_mol": 47.1}, "rates": [{"celsius": 25, "barrier_by_ωB97M-V_kJ_per_mol": 57.2, "log10_of_the_rate_per_second_with_1_mol_per_L_of_etchant": {"ωB97M-V": 2.8, "PBE0-D3(BJ)": 4.0, "r²SCAN-D4": 3.9, "LC-ωPBE-D3(BJ)": 2.7, "ωB97M-V in C-PCM": -1.0}}, {"celsius": 80, "barrier_by_ωB97M-V_kJ_per_mol": 58.6, "log10_of_the_rate_per_second_with_1_mol_per_L_of_etchant": {"ωB97M-V": 4.2, "PBE0-D3(BJ)": 5.2, "r²SCAN-D4": 5.2, "LC-ωPBE-D3(BJ)": 4.2, "ωB97M-V in C-PCM": 1.0}}], "net_reaction": {"about": "That bond's reaction with the neutral reagent, between separate molecules in the continuum with no explicit water, each at 1 mol/L but for water, which is pure. Against eight measured equilibria, ωB97M-V's net reactions are 28 kJ/mol (109%) too favourable for the four in which HF replaces a borate's OH, and 6 (47%) off on average for the rest.", "smiles": "O + [OH][Hf]([OH])([OH])[O][Hf]([OH])([OH])[OH] >> [OH][Hf]([OH])([OH])[OH] + [OH][Hf]([OH])([OH])[OH]", "free_energy_at_25_C_kJ_per_mol": {"ωB97M-V": 4.7, "PBE0-D3(BJ)": 6.4, "r²SCAN-D4": 6.4, "LC-ωPBE-D3(BJ)": 4.1, "CCSD(T)": 12.6, "ωB97M-V in C-PCM": 1.8}, "energy_without_thermal_terms_by_ωB97M-V_kJ_per_mol": 36.6}, "starts_in_the_search": 10863, "series": ["M(OH)₃–OM(OH)₃, in which what changes is the element M", "Hf(OH)₃ bound to a metal through O, in which what changes is the group that leaves", "Hf(OH)₃–OHf(OH)₃ with each etchant"], "structures_ang": {"the separate cluster": ["O -1.800 1.002 2.934", "Hf -0.548 -0.175 1.911", "O -1.511 -1.560 0.855", "O 0.728 -0.978 3.224", "O 0.408 0.819 0.498", "Hf 0.603 0.547 -1.441", "O 2.437 0.015 -1.981", "O -0.698 -0.933 -1.832", "O 0.066 2.229 -2.377", "H -2.575 1.449 2.565", "H -1.360 -1.530 -0.115", "H 1.362 -1.684 3.034", "H 3.184 -0.222 -1.414", "H -0.691 -1.492 -2.621", "H 0.396 2.512 -3.241"], "the reactants' complex": ["O -1.599 -1.545 0.191", "Hf -1.235 -0.597 -1.610", "O 0.552 -0.955 -2.452", "O -2.242 -1.967 -2.712", "O -0.320 0.925 -0.351", "Hf 1.430 0.849 1.002", "O 2.331 2.368 -0.006", "O 2.129 -0.699 -0.202", "O 0.315 1.988 2.312", "O 2.944 0.573 2.359", "O 0.229 -0.922 1.925", "O -2.366 0.964 -2.286", "H -1.983 -2.433 0.190", "H 1.266 -0.862 -1.772", "H -3.183 -2.121 -2.866", "H 1.901 2.798 -0.757", "H 2.085 -1.616 0.101", "H -0.519 1.718 2.717", "H 2.929 1.009 3.222", "H -0.892 1.681 -0.152", "H -0.193 -0.720 2.774", "H -3.064 0.790 -2.933", "H -0.513 -1.226 1.304"], "saddle 1": ["O -1.540 0.370 2.146", "Hf -0.995 -1.338 1.095", "O 0.939 -1.049 1.851", "O -2.033 -2.772 2.051", "O -1.994 -0.477 -0.464", "Hf 0.569 1.361 -1.388", "O 0.627 -0.491 -2.179", "O -0.239 2.128 0.285", "O -0.781 2.065 -2.730", "O 2.144 2.478 -1.986", "O 2.117 0.513 0.127", "O -0.021 -2.517 -0.320", "H -1.133 0.588 2.996", "H 0.985 -0.591 2.704", "H -2.656 -2.571 2.764", "H 0.439 -1.262 -1.597", "H -0.720 1.605 0.962", "H -1.259 2.895 -2.603", "H 2.096 2.978 -2.812", "H -1.871 -0.832 -1.355", "H 2.830 0.001 -0.284", "H 0.795 -2.981 -0.086", "H 1.701 -0.101 0.824"], "the products' complex": ["O 2.042 -0.615 -0.144", "Hf 0.651 -1.916 -1.092", "O 2.219 -2.903 -1.969", "O -0.634 -3.342 -1.833", "O -0.125 -0.403 -2.137", "Hf -1.060 1.816 1.043", "O 1.163 1.619 0.641", "O -0.519 3.462 2.106", "O -0.925 0.045 1.925", "O -1.140 1.921 -0.999", "O -3.039 2.104 1.344", "O 0.003 -2.292 0.838", "H 2.650 -0.964 0.524", "H 3.101 -2.529 -1.836", "H -0.639 -4.281 -1.608", "H 1.540 0.705 0.314", "H 0.411 3.613 2.325", "H -0.594 -0.809 1.548", "H -1.997 2.109 -1.407", "H 1.593 2.310 0.115", "H -0.489 0.427 -1.747", "H -0.676 -2.976 0.933", "H -3.535 2.900 1.113"]}, "run_times": ["search by a learned potential (OrbMol-v2) plus a model of solvation, 6 runs (8 to 23 atoms): 68 to 960 s each on 16 vCPUs (AMD EPYC, Intel Xeon).", "convergence of saddles, with the descents to their ends, by B3LYP-D4 in C-PCM water, in PySCF, 2 runs (23 atoms): 1,172 to 2,725 s each on 8 vCPUs (AMD EPYC, Intel Xeon).", "relaxation of the lowest candidates by B3LYP-D4 in C-PCM water, in PySCF, 3 runs (15 to 23 atoms): 427 to 759 s each on 8 vCPUs (AMD EPYC, Intel Xeon).", "vibrations by B3LYP-D4 in C-PCM water, in PySCF, 4 runs (15 to 23 atoms): 311 to 1,092 s each on 16 vCPUs (AMD EPYC, Intel Xeon).", "def2-TZVPD single points in PySCF, in four functionals in SMD water, and in ωB97M-V also in C-PCM and a vacuum, 8 runs (3 to 23 atoms): 18 to 1,288 s each on 4 vCPUs (AMD EPYC, Intel Xeon).", "relaxation of the lowest candidates by B3LYP-D4 in C-PCM water, in PySCF, 3 runs (3 to 9 atoms): 17 to 189 s each on 4 vCPUs (AMD EPYC).", "vibrations by B3LYP-D4 in C-PCM water, in PySCF, 3 runs (3 to 9 atoms): 7 to 174 s each on 4 vCPUs (AMD EPYC).", "search by a learned potential (OrbMol-v2) plus a model of solvation, 2 runs (3 to 9 atoms): 10 to 290 s each on 4 vCPUs (AMD EPYC)."]}